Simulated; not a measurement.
{"formula": "SrGa2O4", "space_group": "P2_1/c", "property": "surface energy and band edges", "of": {"face": "(0 1 0)", "termination": "O, with 2 O at 0.26 Å beneath it as cut"}, "method": {"name": "r²SCAN on a slab, with HSE06 for the band edges that are marked so", "program": "dft", "known_error": "In our tests on ten faces, ionisation energies were on average 0.4 eV off in HSE06 and 0.8 in r²SCAN, and up to 1.1 and 1.7 too low (MgO), and seven faces' affinities 0.3 and 0.4 eV off on average, and up to 0.9 and 1.2; the surface energy is untested."}, "notes": ["The band edges are the crystal's own, and leave out the face's states in the gap.", "The cut parts a slightly buckled plane of atoms, and a face that ends in the whole plane can have very different values.", "The cut breaks 10.9 Sr–O (2.58 to 2.77 Å) and 5.4 Ga–O (1.85 to 1.89 Å) bonds per nm², for the two new faces together.", "The slab is bare and stoichiometric. A learned potential (PET-OMat) chose its cut and starting positions, from which r²SCAN relaxed it, with its middle held. A reconstruction may have been missed.", "The remaining notes are on the crystal's structure and ground state.", "The gap in r²SCAN is typically 20 to 30% too narrow, by our tests."], "caution": "Some of these results are doubtful; see the notes after them.", "structure": {"cell": {"a": 8.119, "b": 10.752, "c": 12.002, "beta": 131.05}, "sites": [["Sr", "4e", 0.2035, 0.1532, 0.1994], ["Sr", "4e", 0.2208, 0.6089, 0.2256], ["Ga", "4e", 0.1683, 0.1144, 0.905], ["Ga", "4e", 0.2585, 0.6142, 0.9296], ["Ga", "4e", 0.3486, 0.1371, 0.5677], ["Ga", "4e", 0.4025, 0.6348, 0.593], ["O", "4e", 0.0829, 0.5353, 0.7498], ["O", "4e", 0.1056, 0.2413, 0.4542], ["O", "4e", 0.1852, 0.7164, 0.4163], ["O", "4e", 0.2449, 0.5197, 0.0524], ["O", "4e", 0.3165, 0.0266, 0.0794], ["O", "4e", 0.3144, 0.1165, 0.8355], ["O", "4e", 0.4524, 0.135, 0.472], ["O", "4e", 0.4637, 0.7176, 0.7516]], "relaxed_in": "r²SCAN", "starting_structure": "a calculated one from the Materials Project", "slab": {"atoms": 112, "thickness_A": 21.5, "surface_cell": {"a": 8.12, "b": 9.05, "gamma": 88.5}}}, "values": {"surface_energy_J_per_m2": 1.31, "ionisation_energy_eV": 7.05, "electron_affinity_eV": 3.63, "ionisation_energy_hse06_eV": 7.84, "electron_affinity_hse06_eV": 3.31, "gap_at_face_eV": 2.29, "filled_surface_states_above_valence_top_eV": 1.12, "tensile_surface_stress_averaged_over_directions_N_per_m": -0.7, "outer_atoms_move_out_from_slab_middle_A": {"O": -0.06}}, "ground_state": {"method": "r²SCAN", "program": "dft", "energy_above_hull_meV_per_atom": 0, "magnetic_order": "none"}, "notes_on_the_results": {"notes": ["Relaxing moves Sr atoms by up to 1.0 Å, so the values are of a face that has rearranged, and may no longer end as it was cut.", "The surface energy isn't converged with thickness: a thinner slab gives 1.43 J/m².", "The surface stress isn't converged with thickness: a thinner slab gives -0.9 N/m.", "Another cut of this face gives 1.28 J/m²."]}, "run_times": {"this_property": ["The learned potential PET-OMat, first guess at the structure, which DFT may not use (56 atoms): 14 s on 4 vCPUs (Intel Xeon).", "The learned potential PET-OMat, screening and relaxations of candidate slabs, 4 runs: from 2.3 min (at most 128 atoms, 1 face) to 11 min (at most 128 atoms, 9 faces) on 16 vCPUs, summing to 23 min.", "r²SCAN relaxation in a fixed cell, 10 runs (4 k-points, cell with vacuum): from 30 s (56 atoms, 7 steps) to 3.4 min (168 atoms, 7 steps) on 16 vCPUs (AMD EPYC), summing to 20 min.", "r²SCAN single point, 17 runs: from 17 s (56 atoms, 3×3×3 k-mesh) to 1.8 min (112 atoms, 9 k-points, cell with vacuum) on 16 vCPUs, summing to 15 min.", "r²SCAN single point with band energies, 6 runs: from 19 s (56 atoms, 12 k-points, bands at 1 k-point) to 5.7 min (168 atoms, 6 k-points, bands at 14 k-points, cell with vacuum) on 16 vCPUs (AMD EPYC), summing to 21 min.", "r²SCAN single point with band energies (56 atoms, 8 k-points, bands at 1 k-point): 35 s on 4 vCPUs (AMD EPYC).", "HSE06 single point with band energies (56 atoms, 8 k-points, bands at 2 k-points): 54 s on 32 vCPUs (AMD EPYC).", "HSE06 single point, 2 runs (112 atoms, cell with vacuum): 42 min (4 k-points) and 72 min (2 k-points) on 32 vCPUs.", "HSE06 single point, 2 runs (56 atoms, 4 k-points, cell with vacuum): 19 min each on 16 vCPUs (AMD EPYC).", "Together these used 93 vCPU-hours.", "These runs were for 5 cuts of its faces together."]}}